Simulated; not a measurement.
{"formula": "SrTiO3", "space_group": "Pm-3m", "property": "spin–orbit splittings at the band edges", "method": {"name": "r²SCAN with spin–orbit coupling", "program": "dft", "known_error": "In our tests on 11 semiconductors with no atom heavier than tellurium, r²SCAN's split-off energies were typically 5% under the measured ones (in Carrier and Wei, arXiv:cond-mat/0403409), while its gaps are usually too narrow, and its spin splittings have had only one test against measurement (Sakano et al., arXiv:1205.3005)."}, "notes": ["The bands, and so the gap, were made self-consistent with spin–orbit coupling, with no atom moved.", "The crystal has an inversion, which with time reversal keeps every level twofold, so no band's spins are split.", "The remaining notes are on the crystal's structure and ground state.", "The gap in r²SCAN is typically 20 to 30% too narrow, by our tests."], "structure": {"cell": {"a": 3.907}, "sites": [["Sr", "1a", 0, 0, 0], ["Ti", "1b", 0.5, 0.5, 0.5], ["O", "3c", 0, 0.5, 0.5]], "relaxed_in": "r²SCAN", "starting_structure": "a measured one from the Crystallography Open Database"}, "values": {"r²SCAN_gap_without_the_coupling_eV": 2.26, "r²SCAN_gap_with_the_coupling_eV": 2.24, "valence_top_at": "R", "conduction_bottom_at": "Γ", "valence_split_off_energy_eV": 0.018, "valence_spin_splitting_meV": 0, "valence_spin_splitting_coefficient_α_eV_Å": 0, "conduction_split_off_energy_eV": 0.029, "conduction_spin_splitting_meV": 0, "conduction_spin_splitting_coefficient_α_eV_Å": 0}, "measured": ["The measured band gap is 3.25 eV, at an unstated temperature, taken here to be of the form with space group Pm-3m (quoted by Ricca and Aschauer, arXiv:2202.01073, 2022).", "A measured gap includes the effects of vibrations and of spin–orbit coupling, which usually narrow it, and an optical one is lower again by the exciton's binding. Where the gap is indirect, a value that isn't said to be direct or indirect may be the lowest direct gap.", "Measured: band gap 3.2 eV (298 K).", "Measured: band gap 3.2 eV (cubic perovskite).", "Measured: band gap 3.25 eV (perovskite, indirect)."], "ground_state": {"method": "r²SCAN", "program": "dft", "energy_above_hull_meV_per_atom": 0, "magnetic_order": "none"}, "notes_on_the_results": {"notes": ["Without the coupling, the valence edge at R is a threefold level. With it, the edge there is fourfold, counting spins, and a twofold level lies 18 meV lower, which is the split-off energy.", "Without the coupling, the conduction edge at Γ is a threefold level. With it, the edge there is fourfold, counting spins, and a twofold level lies 29 meV higher, which is the split-off energy."]}, "run_times": {"this_property": ["r²SCAN+SOC single point with band energies (5 atoms, 128 k-points, with a search for the band edges): 23 s on 4 vCPUs (Intel Xeon)."]}}